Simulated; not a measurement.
{"formula": "MoMnIr2", "space_group": "P4/mmm", "property": "optical response and colour of a metal", "method": {"name": "r²SCAN", "program": "dft", "known_error": "In our tests on 21 metals, its reflectance near 633 nm missed the measured one by 4 percentage points in the median, but by 19 to 28 in copper, TiN and AuAl₂, and in an earlier test by 38 in VN."}, "notes": ["The spectrum is that of independent particles, without local fields or spin–orbit coupling. The free electrons' damping isn't calculated, but taken as 0.1 eV. The transitions between bands are smeared by 0.1 eV, and their lifetimes, which would smooth peaks and dips, are left out.", "A reflectance is a flat surface's at normal incidence, and the colour is that of its mirror reflection in daylight. They and ε are means over polarisations. The film is free-standing and has that mean ε, and the sunlight is AM1.5G. The sphere is far smaller than the wavelength, and a value for a range is a mean over photon energy.", "These are the figures of the magnetic order that is given, and can change much with that order. The plasma energy and colour can be far off if the moments are false.", "The lowest plasmon is taken as the first energy at which ε₁ rises through zero with an ε₂ under 2, or under 5 if that zero is sharp.", "The remaining notes are on the crystal's structure and ground state.", "r²SCAN can give a metal moments that are too large, or that the real one lacks, and can choose the wrong order."], "structure": {"cell": {"a": 3.863, "c": 3.78}, "sites": [["Mo", "1a", 0, 0, 0], ["Mn", "1c", 0.5, 0.5, 0], ["Ir", "2e", 0, 0.5, 0.5]], "relaxed_in": "r²SCAN", "starting_structure": "a calculated one from the Alexandria database"}, "values": {"unscreened_plasma_energy_of_free_electrons_eV": 5.92, "least_unscreened_plasma_energy_over_polarisations_eV": 5.82, "polarisation_of_plasmon_and_onset": "none, as they are those of the mean ε", "lowest_plasmon_eV": null, "interband_onset_eV": null, "reflectance_percent": {"450 nm": 65, "550 nm": 64, "633 nm": 64, "650 nm": 64}, "permittivity_at_633_nm": {"ε1": 8.9, "ε2": 47}, "interband_ε2": {"0.5 eV": 36, "0.75 eV": 31, "1 eV": 31, "1.25 eV": 34, "1.5 eV": 41, "2 eV": 46, "3 eV": 32, "5 eV": 9.1}, "colour_CIELAB": {"L*": 84, "a*": 0, "b*": -1, "C*": 1}, "sunlight_absorbed_by_an_opaque_piece_percent": 36, "daylight_through_a_10_nm_film_percent": 8, "width_of_hyperbolic_range_eV": 0.0, "absorption_of_a_small_sphere_in_water_um2_per_um3": {"400 to 700 nm": 6.6, "700 to 1350 nm": 3.0}, "mean_interband_ε2_from_800_to_2500_nm": 34}, "ground_state": {"method": "r²SCAN", "program": "dft", "energy_above_hull_meV_per_atom": 128, "magnetic_order": "ferrimagnetic"}, "notes_on_the_results": {"notes": ["The free electrons' plasma energy is 5.92 eV (5.8 across c and 6.1 along c). The mean ε₁ first rises through zero at 0.94 eV, but with an ε₂ of 35 that is too damped to count as a plasmon. The mean ε has no plasmon up to 24 eV.", "Up to 8 eV, the mean ε₂ of the transitions between bands has a local peak of 46 at 1.9 eV. It is already over 1 at 0.3 eV, the lowest energy that is looked at, so no onset is given.", "At 633 nm, depending on the polarisation, it reflects 63% across c and 66% along c, a contrast of 4 points by the unrounded values.", "The absorption of a small sphere of it in water has no strong, clear peak between 0.5 and 5 eV, but rises to 44 μm² per μm³ by 5 eV. The sphere's plasmon needs ε₁ near −3.5 and a small ε₂.", "From 2.07 eV to 2.38 eV, ε₁ is negative for one polarisation and positive for another, and that is the widest of several such stretches. But to count as hyperbolic it has to be larger in size than ε₂ in both, and no such range is 0.05 eV wide. Within that stretch it comes nearest at 2.20 eV, where ε is 4.8 + 45i across c and −2.0 + 41i along c."]}, "run_times": {"this_property": ["r²SCAN single point with independent-particle optics (4 atoms, 3,456 k-points, 74 bands, k·p interpolation between the k-points, spin-polarised): 4.4 min on 4 vCPUs (Intel Xeon)."]}}